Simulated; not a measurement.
{"material": "amorphous SiO₂/largely crystalline HfO₂ with an oxide layer of 50% Mg and 50% Po, at 10.9×10¹⁴ cations/cm²", "family": "thinner and thicker dipole layers between amorphous silica and largely crystalline hafnia", "design": {"dopant": "Mg", "codopant": "Po", "share": 50, "cations": 12}, "added_cations_1e14_per_cm2": {"Mg": 5.44, "Po": 5.44}, "method": "Learned potentials made this structure. NEP89 quenched the two films, and PET-MAD relaxed them, and then, with every mass set to 25 u, melted the middle of the stack at 5000 K, held it at 3200 K for 4.5 ps, cooled it to 1400 K in 9 ps and then to 100 K, and relaxed it. r²SCAN at 500 eV (PAW, Γ point, dipole correction) then relaxed it for up to 12 steps, towards 0.12 eV/Å. Atoms tagged 0 stayed where the potentials put them, and those tagged 2 moved as one body. The undoped stacks' and crystalline oxides' values were calculated beforehand in the DFT code, with the same PAW files. A threshold shift is the vacuum step of a blank, which is the same stack with a layer of HfO₂, less this stack's. The blank's layer has as many cations as this one. What HSE06 adds to the blank is taken from a blank with eight. No cell was tested for whether bonds still join the silica to the hafnia.", "check_against_measurements": "At this dose the method failed its check. With La, Al and Y, mean shifts from the blank were 0.37 V off, where predicting no shift gives 0.29, though the three came out in the measured order. From the stack with no layer, which wasn't the check's zero, they were 0.20 V off. The measured values were interpolated or scaled from other doses, and the other elements and quantities are unchecked at this one. Measured with Mg alone, in other stacks: −0.2 V (Ritzenthaler et al., ICICDT 2015) and −0.5 V (Sato et al., VLSI Symposium 2008), both at unknown doses. No measured shift was compared for Po.", "limits": "There is no silicon channel, gate metal or fixed charge, and the layer was put at the interface by hand. The potentials have no explicit long-range electrostatics. PET-MAD's energies favour large dipoles more than r²SCAN's do, so it probably exaggerates differences between layers. The slab's free faces can set its gap. The melt's height is fixed by an assumed volume for each oxide, which the added thickness mostly repeats.", "note": "This is one small glass. Its step scatters from glass to glass by 0.6 to 1.2 V, depending on the layer, so only the mean of many is a prediction. A state's shares are as the DFT code divides it among the atoms, and another division would give other shares.", "zero_of_the_shifts": "The blank only adds HfO₂ to HfO₂, which should shift nothing, yet its vacuum step lies 0.41 ± 0.05 V from that of the stack with no layer, for an unknown cause. So the zero of these shifts is unsure by about that much, and those from the blank were mostly more negative than the measured ones.", "threshold_shift_of_all_cells_V": {"mean": -0.661, "standard_error": 0.072, "cells": 127, "mean_from_the_stack_with_no_layer": -0.252}, "r2SCAN": {"vacuum_step_hafnia_less_silica_eV": -1.056, "slab_gap_eV": 3.539, "highest_filled_state_shares": {"O": 0.86, "Si": 0.0, "Hf": 0.03, "Mg": 0.01, "Po": 0.1}, "lowest_empty_state_shares": {"O": 0.46, "Si": 0.13, "Hf": 0.01, "Mg": 0.01, "Po": 0.4}, "threshold_shift_V": -0.671, "largest_force_left_eV_per_angstrom": 0.113, "dopants": {"Mg": {"effective_coordination_number": 4.43, "oxygen_bond_angstrom": 2.015, "share_of_its_oxygens_on_Si": 0.17, "share_of_its_oxygens_on_Hf": 0.78}, "Po": {"effective_coordination_number": 4.15, "oxygen_bond_angstrom": 2.109, "share_of_its_oxygens_on_Si": 0.43, "share_of_its_oxygens_on_Hf": 0.43}}, "Si_O_Si_bridges": 41, "oxygens_on_one_Si": 13, "O_O_bonds": 0}, "structure_from_the_learned_potentials": {"cell_angstrom": [10.5, 10.5, 30.0], "elements": "O O O Si O Si Si Si Si O O O Si O O Si O O Si O Si O O Si O Si O Si O Si O O O O O Si O O Si O Si O O O O O O Si O O O O O O O Si O Si Si Si Si O Si O O O O O Si O O O O Hf O Hf Hf O O O O O O O O O Hf Hf O O O Hf O Hf O O O O Hf O Hf O O O Hf O Hf Hf O O O O Hf Hf Hf O Hf Hf O Hf O O O Hf Hf Hf O O O Hf O Hf O O O O O O O O Hf O O O Mg Po Po O O O O O Mg O O O O O O O Po O Mg Po O O Po O Mg O Mg O Po Mg", "tags": "101001111001011111000011000010001111110101010010000100011110101101010100221221221222211121211122222122112111212212211112111122121221112121111222111111111111111111111111111111", "positions_angstrom": [[3.094, 5.645, 9.755], [8.64, 5.703, 7.57], [1.869, 9.776, 9.309], [5.654, 4.928, 6.76], [6.681, 10.021, 8.87], [6.08, 0.981, 9.114], [8.115, 2.17, 11.116], [5.83, 7.271, 13.631], [1.745, 4.894, 9.266], [6.353, 4.644, 8.207], [8.553, 8.902, 7.452], [9.653, 2.318, 10.658], [1.719, 0.686, 8.551], [8.922, 5.553, 12.366], [1.212, 2.492, 12.414], [9.156, 10.162, 11.619], [4.718, 0.736, 10.009], [7.187, 7.882, 14.304], [2.967, 1.622, 5.982], [2.766, 3.223, 5.671], [8.082, 9.222, 8.949], [2.188, 3.916, 8.04], [7.589, 7.907, 9.842], [0.736, 2.584, 10.874], [8.873, 7.211, 5.423], [7.969, 4.474, 8.417], [9.904, 9.843, 5.411], [2.728, 4.519, 6.625], [8.126, 0.844, 12.042], [0.227, 0.651, 5.952], [0.451, 7.987, 6.793], [4.494, 1.259, 5.489], [7.539, 3.393, 11.979], [9.128, 9.909, 9.987], [8.514, 4.534, 9.901], [3.564, 7.151, 9.342], [1.554, 1.748, 9.768], [9.14, 6.797, 16.948], [8.563, 2.838, 6.029], [2.892, 10.361, 11.847], [8.208, 5.837, 5.999], [7.108, 1.934, 9.878], [2.876, 1.287, 7.576], [4.475, 4.553, 15.782], [8.455, 3.114, 7.643], [5.592, 3.574, 5.895], [1.665, 8.683, 13.547], [9.53, 8.482, 6.239], [0.432, 0.506, 7.568], [6.58, 5.996, 5.952], [1.726, 0.815, 5.29], [3.3, 8.044, 10.671], [4.114, 5.325, 6.886], [0.811, 6.047, 8.579], [7.326, 1.817, 5.614], [0.704, 7.753, 14.488], [5.801, 7.812, 12.043], [4.255, 0.577, 11.511], [6.279, 7.236, 10.558], [1.43, 6.865, 7.327], [7.883, 4.882, 11.38], [1.761, 5.754, 6.176], [8.39, 8.944, 14.184], [0.996, 4.154, 10.462], [8.563, 4.352, 5.344], [6.576, 5.704, 10.956], [5.712, 1.647, 7.728], [5.181, 7.247, 9.333], [5.797, 2.002, 6.157], [0.21, 0.023, 11.903], [2.737, 7.598, 7.957], [9.898, 2.016, 5.648], [8.28, 3.1, 22.897], [9.754, 10.1, 24.281], [7.013, 8.522, 17.013], [9.756, 3.1, 24.281], [1.916, 8.349, 23.178], [4.027, 2.162, 17.659], [0.55, 4.848, 24.649], [3.03, 6.599, 22.894], [1.397, 7.151, 15.879], [5.751, 6.601, 22.7], [8.609, 1.351, 24.71], [3.357, 4.85, 24.708], [8.278, 6.603, 22.897], [4.541, 1.536, 20.525], [6.854, 10.407, 16.703], [5.686, 6.416, 20.544], [0.549, 8.35, 24.652], [3.015, 2.148, 14.798], [5.75, 10.1, 22.7], [0.32, 10.099, 20.458], [1.283, 7.009, 18.789], [2.907, 8.37, 18.919], [0.503, 3.099, 22.693], [5.798, 1.349, 24.657], [3.032, 3.1, 22.893], [8.609, 8.352, 24.71], [4.504, 3.098, 24.284], [1.748, 1.209, 20.997], [7.167, 1.351, 23.185], [3.356, 1.35, 24.707], [6.828, 6.251, 18.849], [1.695, 10.18, 18.72], [7.168, 4.851, 23.183], [6.835, 0.138, 18.791], [5.789, 3.097, 20.576], [8.415, 1.537, 19.183], [0.5, 10.098, 22.694], [6.997, 3.066, 19.0], [0.501, 6.6, 22.695], [8.61, 4.852, 24.709], [5.798, 10.251, 20.489], [7.165, 8.351, 23.187], [1.919, 4.848, 23.178], [1.366, 2.06, 17.384], [0.599, 2.988, 20.568], [2.854, 3.266, 16.528], [1.367, 4.973, 21.016], [4.5, 10.099, 24.284], [7.045, 4.823, 21.117], [7.936, 10.353, 14.867], [9.62, 3.297, 19.25], [0.368, 0.489, 17.001], [1.918, 1.35, 23.177], [9.754, 6.6, 24.281], [9.744, 1.305, 20.76], [5.798, 4.849, 24.654], [6.528, 2.658, 14.997], [4.501, 6.598, 24.284], [5.753, 3.099, 22.699], [3.038, 1.306, 19.162], [6.506, 8.347, 20.906], [3.906, 6.966, 19.891], [3.356, 8.35, 24.706], [1.741, 8.453, 20.981], [0.549, 1.351, 24.649], [1.87, 10.173, 15.838], [4.599, 4.629, 20.337], [7.078, 1.34, 21.055], [0.338, 6.868, 20.631], [3.028, 10.1, 22.894], [8.278, 10.101, 22.897], [5.797, 8.35, 24.659], [8.124, 4.637, 19.413], [8.243, 7.729, 18.508], [6.544, 4.624, 15.431], [2.63, 5.132, 17.49], [5.019, 1.207, 12.679], [6.1, 5.616, 13.68], [8.806, 3.974, 14.858], [9.654, 8.487, 20.689], [2.891, 5.069, 19.556], [9.827, 8.553, 14.881], [9.399, 6.046, 19.568], [1.114, 4.386, 15.466], [2.254, 3.156, 19.49], [5.144, 0.077, 15.763], [4.163, 9.873, 19.425], [9.734, 10.393, 18.651], [0.518, 5.699, 17.165], [0.417, 6.46, 13.575], [3.589, 6.397, 16.069], [10.361, 4.503, 13.635], [3.637, 8.013, 17.176], [8.501, 1.316, 17.016], [1.527, 8.89, 11.191], [8.707, 8.951, 12.568], [8.498, 1.936, 15.104], [10.425, 1.329, 15.049], [3.76, 9.198, 15.668], [4.533, 7.595, 14.552], [1.583, 0.82, 13.974], [4.942, 1.605, 14.57]]}, "structure_after_r2SCAN": {"cell_angstrom": [10.5, 10.5, 30.0], "elements": "O O O Si O Si Si Si Si O O O Si O O Si O O Si O Si O O Si O Si O Si O Si O O O O O Si O O Si O Si O O O O O O Si O O O O O O O Si O Si Si Si Si O Si O O O O O Si O O O O Hf O Hf Hf O O O O O O O O O Hf Hf O O O Hf O Hf O O O O Hf O Hf O O O Hf O Hf Hf O O O O Hf Hf Hf O Hf Hf O Hf O O O Hf Hf Hf O O O Hf O Hf O O O O O O O O Hf O O O Mg Po Po O O O O O Mg O O O O O O O Po O Mg Po O O Po O Mg O Mg O Po Mg", "tags": "101001111001011111000011000010001111110101010010000100011110101101010100221221221222211121211122222122112111212212211112111122121221112121111222111111111111111111111111111111", "positions_angstrom": [[3.144, 5.62, 9.705], [8.64, 5.703, 7.57], [1.932, 9.794, 9.31], [5.654, 4.928, 6.76], [6.681, 10.021, 8.87], [6.097, 0.992, 9.102], [8.087, 2.268, 11.072], [5.948, 7.51, 13.578], [1.766, 4.91, 9.246], [6.353, 4.644, 8.207], [8.553, 8.902, 7.452], [9.62, 2.389, 10.592], [1.719, 0.686, 8.551], [8.946, 5.685, 12.238], [1.155, 2.663, 12.366], [9.206, 10.303, 11.549], [4.744, 0.747, 9.988], [7.272, 8.17, 14.27], [2.967, 1.622, 5.982], [2.766, 3.223, 5.671], [8.082, 9.222, 8.949], [2.188, 3.916, 8.04], [7.62, 7.892, 9.803], [0.7, 2.643, 10.821], [8.873, 7.211, 5.423], [7.969, 4.474, 8.417], [9.904, 9.843, 5.411], [2.728, 4.519, 6.625], [8.101, 0.919, 11.954], [0.227, 0.651, 5.952], [0.451, 7.987, 6.793], [4.494, 1.259, 5.489], [7.547, 3.478, 11.987], [9.149, 9.937, 9.943], [8.48, 4.562, 9.9], [3.537, 7.167, 9.363], [1.53, 1.773, 9.751], [9.254, 7.118, 16.756], [8.563, 2.838, 6.029], [2.938, 10.409, 11.781], [8.208, 5.837, 5.999], [7.075, 2.014, 9.848], [2.876, 1.287, 7.576], [4.556, 4.876, 15.632], [8.455, 3.114, 7.643], [5.592, 3.574, 5.895], [1.705, 8.907, 13.435], [9.53, 8.482, 6.239], [0.432, 0.506, 7.568], [6.58, 5.996, 5.952], [1.726, 0.815, 5.29], [3.164, 7.921, 10.75], [4.114, 5.325, 6.886], [0.811, 6.047, 8.579], [7.326, 1.817, 5.614], [0.716, 8.092, 14.438], [5.895, 7.991, 11.977], [4.272, 0.664, 11.484], [6.282, 7.301, 10.528], [1.43, 6.865, 7.327], [7.855, 4.97, 11.361], [1.761, 5.754, 6.176], [8.463, 9.249, 14.132], [0.977, 4.208, 10.428], [8.563, 4.352, 5.344], [6.519, 5.76, 10.945], [5.712, 1.647, 7.728], [5.146, 7.364, 9.35], [5.797, 2.002, 6.157], [0.246, 0.213, 11.811], [2.737, 7.598, 7.957], [9.898, 2.016, 5.648], [8.518, 3.576, 22.653], [9.992, 10.575, 24.037], [7.216, 8.991, 16.84], [9.994, 3.575, 24.037], [2.155, 8.825, 22.934], [4.117, 2.485, 17.388], [0.788, 5.323, 24.405], [3.268, 7.075, 22.65], [1.507, 7.488, 15.744], [5.989, 7.077, 22.456], [8.847, 1.826, 24.466], [3.596, 5.325, 24.464], [8.516, 7.078, 22.653], [4.756, 2.001, 20.284], [6.949, 10.853, 16.512], [5.877, 6.875, 20.318], [0.787, 8.826, 24.408], [3.027, 2.531, 14.645], [5.988, 10.575, 22.456], [0.505, 10.547, 20.255], [1.381, 7.536, 18.543], [3.075, 8.8, 18.737], [0.741, 3.574, 22.449], [6.036, 1.825, 24.412], [3.27, 3.575, 22.649], [8.847, 8.827, 24.466], [4.742, 3.574, 24.04], [1.959, 1.681, 20.767], [7.405, 1.826, 22.941], [3.595, 1.826, 24.463], [7.004, 6.715, 18.607], [1.857, 10.608, 18.534], [7.407, 5.326, 22.939], [6.992, 0.607, 18.572], [6.017, 3.559, 20.345], [8.6, 1.991, 18.946], [0.739, 10.574, 22.45], [7.182, 3.528, 18.719], [0.739, 7.076, 22.451], [8.848, 5.328, 24.465], [5.99, 10.712, 20.272], [7.403, 8.827, 22.943], [2.157, 5.324, 22.934], [1.366, 2.444, 17.16], [0.802, 3.45, 20.31], [2.863, 3.64, 16.398], [1.582, 5.432, 20.745], [4.739, 10.575, 24.04], [7.259, 5.287, 20.863], [7.99, 10.708, 14.672], [9.815, 3.773, 18.992], [0.466, 0.819, 16.802], [2.156, 1.826, 22.933], [9.992, 7.076, 24.037], [9.96, 1.78, 20.499], [6.036, 5.325, 24.41], [6.604, 2.931, 14.949], [4.74, 7.074, 24.04], [5.991, 3.574, 22.455], [3.238, 1.69, 18.985], [6.717, 8.806, 20.628], [4.075, 7.39, 19.698], [3.594, 8.825, 24.462], [1.944, 8.906, 20.745], [0.787, 1.826, 24.405], [1.986, 10.485, 15.69], [4.815, 5.066, 20.096], [7.304, 1.811, 20.8], [0.519, 7.33, 20.422], [3.267, 10.576, 22.65], [8.516, 10.576, 22.653], [6.035, 8.825, 24.415], [8.308, 5.102, 19.146], [8.431, 8.171, 18.291], [6.601, 4.877, 15.416], [2.751, 5.535, 17.336], [4.966, 1.405, 12.63], [6.251, 5.872, 13.664], [8.886, 4.298, 14.768], [9.84, 8.936, 20.506], [3.107, 5.48, 19.342], [9.917, 9.004, 14.887], [9.601, 6.485, 19.353], [1.177, 4.765, 15.356], [2.427, 3.578, 19.177], [5.217, 0.4, 15.595], [4.348, 10.296, 19.232], [9.861, 10.758, 18.465], [0.63, 6.103, 17.093], [0.183, 6.835, 13.582], [3.664, 6.739, 15.916], [10.426, 4.834, 13.574], [3.786, 8.362, 17.01], [8.667, 1.694, 16.811], [1.506, 8.981, 11.199], [8.836, 9.094, 12.533], [8.613, 2.272, 14.908], [10.52, 1.628, 14.833], [3.868, 9.515, 15.493], [4.619, 7.869, 14.424], [1.69, 1.121, 13.833], [4.952, 1.972, 14.488]]}, "run_times": ["melt and quench of 2 cells with the learned potential PET-MAD, 64 runs (174 atoms): 2,159 to 5,844 s each on 4 vCPUs (AMD EPYC, Intel Xeon).", "r²SCAN relaxation, 128 runs (174 atoms): 508 to 2,954 s each on 16 vCPUs (AMD EPYC, Intel Xeon).", "HSE06 single point, 4 runs (174 atoms): 959 to 1,443 s each on 16 vCPUs (AMD EPYC)."]}